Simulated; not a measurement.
{"formula": "Ti3CrRu4", "space_group": "P4/mmm", "property": "relaxed structure and formation energy", "method": {"name": "r²SCAN", "program": "dft", "known_error": "On magnetic metals in our tests, it missed measured formation enthalpies by 0.08 eV per atom and volumes by 2% on average. Its competing phases and elements may have used any of our builds. Put on one zero, their energies agreed within 0.13 meV per atom in nine of ten, but about one magnetic run in fifty ended in another state."}, "notes": ["A learned potential took the relaxation's first steps, and DFT finished it. No distortion of lower symmetry was looked for, except any that an order of spins or orbitals brings, so the crystal may be unstable against one.", "The hull is built from a list of measured and predicted phases of these elements, in the same method. Most of those were relaxed by a learned potential and then loosely by DFT, which in a few left the potential's cell as it was.", "In our tests the cohesive energies of 22 transition metals missed by 0.4 eV per atom on average, and a compound carries its elements' errors in proportion.", "The states at the Fermi level are averaged over about 0.1 eV.", "A label such as Ti1 counts that element's sites, in the structure's order.", "Our list of phases has no other structure of this formula, so none was compared.", "r²SCAN puts the magnetic metals Cr, Fe and Co too low in energy beside many of their compounds, so one that has been made can seem unstable, most of all where that element is among its competing phases. In our tests, the formation energies of CoSb, Co₂P, Zr₂Co, HfCo₂, FeGe, FeSi and Cr₃Si lay about 0.1 to 0.2 eV per atom above measured ones, but those of Pt's alloys with Cr or Fe (CrPt₃, FePt, FePt₃ and Fe₃Pt) lay about as far below.", "r²SCAN can give a metal moments that are too large, or that the real one lacks, and can choose the wrong order."], "values": {"formation_energy_eV_per_atom": -0.578, "energy_above_hull_meV_per_atom": 51, "cohesive_energy_eV_per_atom": 5.92, "band_gap_eV": 0.0, "states_at_fermi_level_per_eV_per_atom": 0.33, "unenhanced_sommerfeld_coefficient_mJ_per_K2_per_mol_of_atoms": 0.77, "density_g_per_cm3": 8.78, "volume_Å3_per_atom": 14.19, "magnetic_order": "antiferromagnetic", "kind_of_order_is_decided_in_this_method": true, "net_moment_μB_per_formula_unit": 0.0, "dimensions_of_bonding": 3, "is_polar": false, "nearest_neighbours_Å": {"Cr–Ru": 2.63, "Ti–Ru": 2.63}, "neighbours": {"Ti1": "8 Ru at 2.65 Å and 6 Ti (4 at 3.06 and 2 at 3.08 Å)", "Ti2": "8 Ru (4 at 2.63 and 4 at 2.66 Å), 1 Cr at 2.98 Å and 5 Ti (4 at 3.06 and 1 at 3.08 Å)", "Cr": "8 Ru at 2.63 Å, 2 Ti at 2.98 Å and 4 Cr at 3.06 Å", "Ru1": "8 Ti (4 at 2.65 and 4 at 2.66 Å) and 6 Ru (1 at 3.04 and 5 at 3.06 Å)", "Ru2": "4 Ti at 2.63 Å, 4 Cr at 2.63 Å and 6 Ru (1 at 2.98, 1 at 3.04 and 4 at 3.06 Å)"}, "lowest_mixture_of_other_formulas": [{"formula": "TiRu", "space_group": "Pm-3m", "share_of_atoms": 0.75, "formation_energy_eV_per_atom": -0.839, "structure_is_from": "the Materials Project"}, {"formula": "Cr", "share_of_atoms": 0.125}, {"formula": "Ru", "share_of_atoms": 0.125}], "energy_above_that_mixture_meV_per_atom": 51}, "structure": {"cell": {"a": 3.06, "c": 12.12}, "sites": [["Ti", "1a", 0, 0, 0], ["Ti", "2g", 0, 0, 0.2542], ["Cr", "1b", 0, 0, 0.5], ["Ru", "2h", 0.5, 0.5, 0.1264], ["Ru", "2h", 0.5, 0.5, 0.3769]], "relaxed_in": "r²SCAN", "before_relaxation": {"source": "a calculated one from the Alexandria database", "space_group": "P4/mmm", "cell": {"a": 3.07, "c": 12.189}, "sites": [["Ti", "1a", 0, 0, 0], ["Ti", "2g", 0, 0, 0.2538], ["Cr", "1b", 0, 0, 0.5], ["Ru", "2h", 0.5, 0.5, 0.1266], ["Ru", "2h", 0.5, 0.5, 0.378]]}}, "notes_on_the_results": {"notes": ["The formation energy is relative to ω-Ti (lower in r²SCAN than its usual form), antiferromagnetic bcc Cr and hcp Ru."]}, "run_times": {"relaxation_and_ground_state": ["The learned potential PET-OMat, first guess at the structure, which DFT may not use (8 atoms): 8 s on 4 vCPUs (AMD EPYC).", "r²SCAN single point, 9 runs: from 11 s (8 atoms, 392 k-points, light settings) to 36 s (8 atoms, 768 k-points, spin-polarised) on 4 vCPUs (Intel Xeon), summing to 3.5 min.", "r²SCAN single point, 7 runs (spin-polarised): from 19 s (16 atoms, 200 k-points, light settings) to 3.5 min (32 atoms, 256 k-points) on 16 vCPUs (Intel Xeon), summing to 8.6 min.", "r²SCAN relaxation, 4 runs (spin-polarised): from 15 s (8 atoms, 768 k-points, 4 steps) to 1.9 min (32 atoms, 84 k-points, 5 steps) on 16 vCPUs (Intel Xeon), summing to 3.0 min.", "r²SCAN single point with band energies (16 atoms, 512 k-points, bands at 168 k-points, spin-polarised): 89 s on 16 vCPUs (Intel Xeon).", "Together these used 3.7 vCPU-hours."]}}